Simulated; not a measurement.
{"formula": "NiRhCu6", "space_group": "Amm2", "property": "Bader charges", "method": {"name": "r²SCAN, with Bader's analysis of the density", "program": "our DFT code", "known_error": "In our tests on over 100 crystals, our DFT code's and VASP's mean charges of an element differed by 0.01 e in the median, and by about 0.3 e at most, in perchlorates, where our DFT code's match a calculation with all the electrons."}, "notes": ["A Bader charge is not an oxidation state: in a salt it's usually smaller, and in an alloy it also counts how the atoms share the space.", "Our own script averages the atoms' charges, and gives any maximum of the density on a bond between two like atoms of a non-metal or metalloid to those atoms.", "Electrons between the atoms, as in an electride, count as an atom's unless the density has a maximum there."], "structure": {"cell": {"a": 4.172, "b": 5.132, "c": 8.737}, "sites": [["Ni", "2a", 0, 0, 0], ["Rh", "2b", 0.5, 0, 0.1622], ["Cu", "2a", 0, 0, 0.4961], ["Cu", "2b", 0.5, 0, 0.665], ["Cu", "4d", 0, 0.2461, 0.7493], ["Cu", "4e", 0.5, 0.2486, 0.9139]], "relaxed_in": "r²SCAN", "starting_structure": "a calculated one from the Alexandria database"}, "values": {"mean_charges_e": {"Ni": -0.01, "Rh": -0.4, "Cu": 0.07}, "mean_basin_volumes_Å3": {"Ni": 11.4, "Rh": 15.1, "Cu": 11.2}}, "ground_state": {"method": "r²SCAN", "program": "our DFT code", "energy_above_hull_meV_per_atom": 35, "magnetic_order": "none"}, "run_times": {"this_property": ["Our DFT code, r²SCAN single point with Bader charges (8 atoms, 1,000 k-points): 55 s on 4 vCPUs (AMD EPYC)."]}}